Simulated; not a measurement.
{"formula": "YbNbF7", "space_group": "P2_1/m", "property": "magnetic ground state among collinear orders", "method": {"name": "r²SCAN", "program": "dft", "known_error": "On compounds of Ce, Yb and the actinides in our tests, it told rightly whether a magnet has a net moment or is an antiferromagnet in 29 of 41, and gave moments to 30 of 43 that have no magnetic order. Its competing phases and elements may have used any of our builds. Put on one zero, their energies agreed within 0.13 meV per atom in nine of ten, but about one magnetic run in fifty ended in another state."}, "notes": ["The moments are spins alone, and a site's is that within a sphere whose radius is about 0.4 of its atom's shortest bond.", "The values with spin–orbit coupling rest on a further run, with no atom moved and the spins started along c. All the others leave it out.", "r²SCAN binds trivalent Yb too weakly, by about 0.6 eV for each Yb atom beyond its usual error, and divalent YbCl₂ by 0.4, in our tests against measurement. It also puts Yb's filled 4f levels too high, which narrows the gap of a compound of divalent Yb or closes it.", "r²SCAN can give a metal moments that are too large, or that the real one lacks, and can choose the wrong order."], "caution": "Some of these results are doubtful; see the notes after them.", "structure": {"cell": {"a": 5.98, "b": 5.745, "c": 8.288, "beta": 104.25}, "sites": [["Yb", "2e", 0.1451, 0.25, 0.1898], ["Nb", "2e", 0.3205, 0.25, 0.7251], ["F", "2a", 0, 0, 0], ["F", "2e", 0.2769, 0.25, 0.4871], ["F", "2e", 0.3739, 0.25, 0.9611], ["F", "4f", 0.0865, 0.4959, 0.7011], ["F", "4f", 0.4413, 0.5091, 0.2588]], "relaxed_in": "r²SCAN", "starting_structure": "a guess, made by putting other elements into another crystal's structure, and relaxing or resizing it with learned potentials"}, "values": {"magnetic_order": "antiferromagnetic", "kind_of_order_is_decided_in_this_method": true, "net_moment_μB_per_formula_unit": 0.0, "site_moments_μB": {"Yb": [0.56, -0.56], "Nb": [0.27, -0.27]}, "with_spin_orbit": {"sizes_of_spin_moments_μB": {"Yb": 0.47, "Nb": 0.28}}, "without_it_on_the_same_k_points": {"sizes_of_spin_moments_μB": {"Yb": 0.56, "Nb": 0.27}}, "list_of_orders": [{"order": "Nb opposed to Yb (spins opposed in none of the Nb–Nb pairs at 5.35 Å, none at 5.47 Å, none at 5.55 Å and all of the Nb–Yb pairs at 4.17 Å)", "energy_meV_per_magnetic_atom": -10.5}, {"order": "the ground state's order (spins opposed in none of the Nb–Nb pairs at 5.35 Å, all at 5.47 Å, all at 5.55 Å and all of the Nb–Yb pairs at 4.17 Å)", "energy_meV_per_magnetic_atom": -10.0}, {"order": "spins opposed in all of the Nb–Nb pairs at 5.35 Å, none at 5.47 Å, none at 5.55 Å and all of the Nb–Yb pairs at 4.17 Å", "energy_meV_per_magnetic_atom": -8.4}, {"order": "parallel spins", "energy_meV_per_magnetic_atom": 0}]}, "ground_state": {"method": "r²SCAN", "program": "dft", "energy_above_hull_meV_per_atom": 0}, "notes_on_the_results": {"notes": ["By their coarse meshes of k-points, the list's energies can be several meV off.", "Learned potentials relaxed some other structures of this formula and put them higher, and DFT didn't calculate them, so one may still be lower.", "Spins are parallel out to 5.98 Å, and opposed in all of the Yb–Yb pairs at 6.48 Å and in none at 6.54 Å. The spins form (001) layers 3.0 to 5.0 Å apart, two up and two down.", "This is the lowest state found from 27 collinear starts. The list's distances and energies, per Yb, are from rougher runs with fewer k-points, on the structure relaxed from parallel spins. With the two compared states relaxed and with the full k-points, this state lies 11.5 meV per Yb below parallel spins. The order that is lowest in the list ends 2.4 meV per Yb above this one. The list leaves out further states, from −8.1 up.", "With an open 4f shell on Yb, the crystal may really have a gap: in our tests r²SCAN left none in NaYbS₂, to which HSE06 gave 2.2 eV.", "Spin–orbit coupling takes the ground state's density of states at the Fermi level from 0.81 to 1.00 per eV per atom. So large a change may come from a sharp peak, and is then unreliable."]}}